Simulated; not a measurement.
{"formula": "Cu3Ag", "space_group": "C2/m", "property": "electric field gradients and quadrupole couplings", "method": {"name": "r²SCAN", "program": "dft", "known_error": "In our tests on 74 crystals, 83 quadrupole couplings of various elements lay typically 10% from the measured ones, and within 25% four times in five, though small ones can be far off."}, "caution": "Some of these results are doubtful; see the notes after them.", "structure": {"cell": {"a": 17.154, "b": 2.679, "c": 4.536, "beta": 93.61}, "sites": [["Cu", "4i", 0.054, 0, 0.1942], ["Cu", "4i", 0.1857, 0, 0.564], ["Cu", "4i", 0.4381, 0, 0.3256], ["Ag", "4i", 0.319, 0, 0.9313]], "relaxed_in": "r²SCAN", "starting_structure": "a calculated one from the Open Quantum Materials Database"}, "values": {"sites": null}, "ground_state": {"method": "r²SCAN", "program": "dft", "energy_above_hull_meV_per_atom": 103, "magnetic_order": "none"}, "notes_on_the_results": {"notes": ["The gradients are for atoms at rest. Vzz is the tensor's principal value of largest size, in 10²¹ V/m², and η its asymmetry. C_Q is the size of eQVzz/h, for ⁶³Cu, which has spin 3/2 and Q = −220 mb (Stone, IAEA, INDC(NDS)-0833, 2021). A site's number counts its element's sites in the structure's order. None is given as a value, since a gradient at Cu didn't settle.", "The gradient at Cu1 didn't settle, since its Vzz of about −0.30 changes by 0.15 on a coarser mesh of k-points.", "The gradient at Cu2 didn't settle, since its Vzz of about −0.44 changes by 0.14 on a coarser mesh of k-points.", "The gradient at Cu3 didn't settle, since its Vzz of about −0.49 changes by 0.15 on a coarser mesh of k-points.", "Vzz at other sites: Ag +1.34.", "At another element's site that isn't called unsure, a coarser mesh of k-points may change the gradient by up to a quarter, or by 0.04 × 10²¹ V/m² where it is small.", "The remaining notes are on the crystal's structure and ground state.", "Another structure of this formula, one from OQMD in space group P4/nmm, lies 45 meV per atom below the crystal."]}, "run_times": {"this_property": ["r²SCAN single point with electric field gradients, 2 runs (8 atoms): 29 s (1,728 k-points) and 56 s (3,960 k-points) on 16 vCPUs (Intel Xeon)."]}}